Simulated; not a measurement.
{"formula": "Cr2Te3", "space_group": "P-31c", "property": "band gap", "method": {"name": "HSE06, without phonons or spin–orbit coupling", "program": "dft", "known_error": "In our tests HSE06 left no gap in two magnets that are measured to have one of about 1 eV or more."}, "notes": ["The calculation keeps the crystal's symmetry, so it could miss a gap that needs orbitals or charges to order, or atoms to pair.", "The remaining notes are on the crystal's structure and ground state.", "r²SCAN can give a metal moments that are too large, or that the real one lacks, and can choose the wrong order.", "r²SCAN's large moments on Cr made several metals' volumes over 5% too large in our tests."], "caution": "The crystal's structure or ground state is in some doubt; see the notes after the results.", "values": {"band_gap_eV": 0.0}, "structure": {"cell": {"a": 6.898, "c": 12.491}, "sites": [["Cr", "2b", 0, 0, 0], ["Cr", "2c", "1/3", "2/3", 0.25], ["Cr", "4f", "1/3", "2/3", -0.0086], ["Te", "12i", -0.0079, 0.3289, 0.6208]], "relaxed_in": "r²SCAN", "starting_structure": "a measured one from the Crystallography Open Database"}, "ground_state": {"method": "r²SCAN", "program": "dft", "energy_above_hull_meV_per_atom": 0, "band_gap_eV": 0.0, "band_gap_with_spin_orbit_eV": 0.0, "magnetic_order": "ferromagnetic"}, "notes_on_the_results": {"notes": ["The valence and conduction bands overlap, by at least 0.65 eV.", "Neither spin has a gap at the Fermi level in HSE06.", "The remaining notes are on the crystal's structure and ground state.", "Its volume ends 6% larger than in the measured structure from which it began, which is beyond the usual error."]}, "run_times": {"this_property": ["HSE06 single point with band energies, 2 runs (20 atoms, 48 k-points, bands at 7 k-points, spin-polarised): 9.6 min each on 32 vCPUs (AMD EPYC).", "PBEsol+U single point, 6 runs (20 atoms, 12 k-points, spin-polarised): 10 to 59 s each on 4 vCPUs (Intel Xeon), summing to 3.9 min.", "PBEsol+U search for the lowest filling of the orbitals (20 atoms, 12 k-points, spin-polarised, light settings): 5.4 min on 4 vCPUs (AMD EPYC).", "Together these used 11 vCPU-hours."]}}